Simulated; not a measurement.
{"formula": "CdS", "space_group": "Fm-3m", "property": "point defect", "of": {"defect": "N on S's site"}, "method": {"name": "HSE06 supercell at one k-point, with the atoms held where r²SCAN left them after a search in PBEsol, and corrected for its size", "program": "VASP 6.6.1, with our DFT code for the band gap and the permittivities, and pydefect 0.10.1 for the correction"}, "notes": ["The remaining notes are on the crystal's structure and ground state.", "A real form can lie above another if it is made at high pressure or temperature. DFT can also misrank two forms, as r²SCAN puts rutile above anatase, and hcp Co above bcc."], "caution": "Some of these results are doubtful; see the notes after them.", "structure": {"cell": {"a": 5.453}, "sites": [["Cd", "4a", 0, 0, 0], ["S", "4b", 0.5, 0.5, 0.5]], "relaxed_in": "r²SCAN", "starting_structure": "a calculated one from the Materials Project"}, "values": {"host_band_gap_eV": 1.24}, "ground_state": {"method": "r²SCAN", "program": "our DFT code", "energy_above_hull_meV_per_atom": 80, "magnetic_order": "none"}, "notes_on_the_results": {"notes": ["Charges from +3 to −1 were calculated, in a supercell of 54 atoms whose images lie 11.6 Å apart. There, at one mean-value k-point, away from Γ, VASP relaxed 17 defect structures with PBEsol, and then, with r²SCAN, the best at each charge that the defect held. A relaxation stops, often at its first step in the second functional, once it is predicted to gain under 4 meV more in the first or 8 meV in the second, and that gain is counted. One that runs out of steps may have up to 50 meV left. The size correction (after Kumagai and Oba) uses a static permittivity of 29.", "VASP then ran HSE06 on five of the defect's structures and on the perfect cell, with the atoms held. Those are the states that were stable in r²SCAN or might become so, and the hybrid hasn't tested any other charge. The valence-band top is the perfect cell's highest level, moved by r²SCAN's step from its k-point to the true top, and the gap of 1.2 eV is HSE06's by our DFT code.", "As the Fermi level rises through the gap, the defect's charge seems to go from +2 to −1. (+2/−1) isn't settled: at a charge of +1, a further electron may well be held like the one before it, but this method can't show by how much. Whatever that state's energy, the charges +2 and 0 cross 1.20 eV above the valence-band top and 0.03 eV below the conduction-band bottom. The charge of −1 may not be stable at all, since the state at a charge of +1 may lie lower.", "Counting from the valence-band top, the study from r²SCAN's energies, in the same gap, has (+2/−1) unsettled at 0.87 eV.", "At a charge of −1, it has 6 Cd at 2.35 to 2.53 Å, where S had 6 Cd at 2.73 Å. At a charge of +2, with one unpaired electron and 59% of the atoms' spin on one N, it has 1 S at 1.62 Å and 2 Cd at 2.25 Å, where S had 6 Cd at 2.73 Å (of which 4 Cd are now 3.89 to 5.28 Å away), and lies 2.8 Å off the site.", "At a charge of +3, HSE06 leaves a force of 0.7 eV/Å, net of any in the perfect cell, on an atom of a localised state that misses being stable by 0.48 eV, so that state might gain up to some tenths of an eV by relaxing.", "At a charge of −1 at least one starting structure didn't settle, or rearranged the whole cell, and is left out.", "These further numbers aren't settled. By HSE06's own states, at +3, +2, +1, 0 and −1, (+2/−1) lies 0.23 eV below the conduction-band bottom, and (+2/+1) lies 0.31 eV inside the conduction band.", "At a charge of +2 it has moved so far that it is really an interstitial beside a vacancy. Only the nearest neighbours are listed, so longer bonds may be left out.", "The remaining notes are on the crystal's structure and ground state.", "The crystal lies 80 meV per atom above another structure of this formula, a measured one (COD 1011054) in space group P6_3mc.", "At its size, the gap in r²SCAN is typically 20 to 40% too narrow, by our tests, and can be under half the real one."], "on_the_method": {"known_error": "Only two deep acceptors' levels were checked, which were 0.06 and 0.13 eV deeper than measured."}}, "run_times": {"this_property": ["Our DFT code, r²SCAN single point (2 atoms, 6×6×6 k-mesh): 4 s on 4 vCPUs (Intel Xeon Platinum 8259CL).", "Our DFT code, HSE06 single point with band energies (2 atoms, 7×7×7 k-mesh, bands at 3 k-points): 32 s on 16 vCPUs (AMD EPYC).", "Our DFT code, r²SCAN single point with band energies (2 atoms, 432 k-points, bands at 4 k-points): 4 s on 4 vCPUs (AMD EPYC).", "Our DFT code, r²SCAN DFPT Γ-point phonons, permittivity and Born charges with their ground state (2 atoms, 7×7×7 k-mesh, further k-points of its own for the field's response): 11 s on 4 vCPUs (AMD EPYC).", "pydefect, finite-size charge corrections, 21 runs: 2 to 3 s each on 4 vCPUs (AMD EPYC), summing to 46 s.", "Its runs, timed or not, include those on the perfect crystal, and the semilocal search for the defect's structures."]}}